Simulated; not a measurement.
{"formula": "NaLiScF5", "space_group": "C2/c", "property": "Bader charges", "method": {"name": "r²SCAN, with Bader's analysis of the density", "program": "our DFT code", "known_error": "In our tests on over 100 crystals, our DFT code's and VASP's mean charges of an element differed by 0.01 e in the median, and by about 0.3 e at most, in perchlorates, where our DFT code's match a calculation with all the electrons."}, "notes": ["A Bader charge is not an oxidation state: in a salt it's usually smaller, and in an alloy it also counts how the atoms share the space.", "Our own script averages the atoms' charges, and gives any maximum of the density on a bond between two like atoms of a non-metal or metalloid to those atoms.", "The remaining notes are on the crystal's structure and ground state.", "The gap of a halide in r²SCAN is typically 25 to 35% too narrow, by our tests."], "structure": {"cell": {"a": 6.59, "b": 9.185, "c": 7.523, "beta": 112.89}, "sites": [["Na", "4e", 0, 0.3483, 0.25], ["Li", "4e", 0, 0.6864, 0.25], ["Sc", "4a", 0, 0, 0], ["F", "4e", 0, 0.089, 0.25], ["F", "8f", 0.1231, 0.1899, 0.6278], ["F", "8f", 0.1869, 0.4401, 0.9273]], "relaxed_in": "r²SCAN", "starting_structure": "a calculated one from the Alexandria database"}, "values": {"mean_charges_e": {"Na": 0.92, "Li": 0.91, "Sc": 2.25, "F": -0.82}, "mean_basin_volumes_Å3": {"Na": 9.4, "Li": 2.9, "Sc": 8.1, "F": 16.9}}, "ground_state": {"method": "r²SCAN", "program": "our DFT code", "energy_above_hull_meV_per_atom": 26, "magnetic_order": "none"}, "run_times": {"this_property": ["Our DFT code, r²SCAN single point with Bader charges (16 atoms, 192 k-points): 11 s on 16 vCPUs (Intel Xeon)."]}}